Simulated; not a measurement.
{"formula": "Ti4Ga2AlGe5", "space_group": "I-4m2", "property": "optical response and colour of a metal", "method": {"name": "r²SCAN", "program": "dft", "known_error": "In our tests on 21 metals, its reflectance near 633 nm missed the measured one by 4 percentage points in the median, but by 19 to 28 in copper, TiN and AuAl₂, and in an earlier test by 38 in VN."}, "notes": ["The spectrum is that of independent particles, without local fields or spin–orbit coupling. The free electrons' damping isn't calculated, but taken as 0.1 eV. The transitions between bands are smeared by 0.1 eV, and their lifetimes, which would smooth peaks and dips, are left out.", "A reflectance is a flat surface's at normal incidence, and the colour is that of its mirror reflection in daylight. They and ε are means over polarisations. The film is free-standing and has that mean ε, and the sunlight is AM1.5G. The sphere is far smaller than the wavelength, and a value for a range is a mean over photon energy. The dip is the lowest clear local minimum from 390 to 750 nm, and its place is only rough.", "The lowest plasmon is taken as the first energy at which ε₁ rises through zero with an ε₂ under 2, or under 5 if that zero is sharp. The strongest peak of energy loss can lie far higher. Over 8 eV ε₁ often grazes zero, so the plasmon can be many eV wide, and another zero could have counted. Its energy hasn't been tested against measurement."], "structure": {"cell": {"a": 3.702, "c": 27.854}, "sites": [["Ti", "4e", 0, 0, 0.1741], ["Ti", "4f", 0, 0.5, 0.0737], ["Ga", "4e", 0, 0, 0.3374], ["Al", "2c", 0, 0.5, 0.25], ["Ge", "2a", 0, 0, 0], ["Ge", "2b", 0, 0, 0.5], ["Ge", "2d", 0, 0.5, 0.75], ["Ge", "4f", 0, 0.5, 0.6]], "relaxed_in": "r²SCAN", "starting_structure": "a calculated one, made by putting other elements into a structure from the Materials Project or the Crystallography Open Database and relaxing it with the learned potential PET-OMat"}, "values": {"unscreened_plasma_energy_of_free_electrons_eV": 2.92, "least_unscreened_plasma_energy_over_polarisations_eV": 1.2, "polarisation_of_plasmon_and_onset": "across c", "lowest_plasmon_eV": 17.61, "interband_onset_eV": null, "reflectance_percent": {"450 nm": 49, "550 nm": 53, "633 nm": 52, "650 nm": 52}, "permittivity_at_633_nm": {"ε1": 9.9, "ε2": 24}, "dip_in_reflectance": {"wavelength_nm": 420, "reflectance_percent": 48}, "interband_ε2": {"0.5 eV": 63, "0.75 eV": 37, "1 eV": 27, "1.25 eV": 22, "1.5 eV": 24, "2 eV": 25, "3 eV": 19, "5 eV": 16}, "colour_CIELAB": {"L*": 78, "a*": -2, "b*": 4, "C*": 4}, "sunlight_absorbed_by_an_opaque_piece_percent": 46, "daylight_through_a_10_nm_film_percent": 19, "width_of_hyperbolic_range_eV": 0.0, "absorption_of_a_small_sphere_in_water_um2_per_um3": {"400 to 700 nm": 10, "700 to 1350 nm": 4.7}, "mean_interband_ε2_from_800_to_2500_nm": 32}, "ground_state": {"method": "r²SCAN", "program": "dft", "energy_above_hull_meV_per_atom": 26, "magnetic_order": "none"}, "notes_on_the_results": {"notes": ["The free electrons' plasma energy is 2.92 eV (3.5 across c and 1.2 along c). The plasmon is given for light polarised across c, where the crystal conducts best. That polarisation's ε₁ first rises through zero at 0.99 eV, but with an ε₂ of 29 that is too damped to count as a plasmon. The lowest zero that is sharp, or has little loss, is the plasmon at 17.61 eV.", "For light polarised across c, the ε₂ of the transitions between bands is already over 1 at 0.3 eV, the lowest energy that is looked at, so no onset is given. A clear window, in which it stays under 1 just above the plasmon, is looked for only where the plasmon lies under 5 eV.", "At 633 nm, depending on the polarisation, it reflects 49% across c and 58% along c, a contrast of 9 points.", "The absorption of a small sphere of it in water has no strong, clear peak between 0.5 and 5 eV, but rises to 33 μm² per μm³ by 5 eV. The sphere's plasmon needs ε₁ near −3.5 and a small ε₂.", "From 3.89 eV to 5.07 eV, ε₁ is negative for one polarisation and positive for another, and that is the widest of several such stretches. But to count as hyperbolic it has to be larger in size than ε₂ in both, and no such range is 0.05 eV wide. Within that stretch it comes nearest at 4.56 eV, where ε is −3.5 + 17i across c and 3.5 + 16i along c."]}, "run_times": {"this_property": ["r²SCAN single point with independent-particle optics (12 atoms, 324 k-points, 162-point k-mesh for the optics, 153 bands, k·p interpolation between the k-points): 91 s on 4 vCPUs (AMD EPYC)."]}}